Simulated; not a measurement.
{"formula": "SiO2", "space_group": "P4_12_12", "property": "vacancy", "of": {"defect": "Si vacancy", "charge": 0}, "method": {"name": "r²SCAN supercell, relaxed in a fixed cell", "program": "dft", "known_error": "In 25 pure metals the vacancy's energy was 0.3 eV from the measured one on average and up to 1.1 eV off, and five vacancies other than O's in compounds with a gap were 0.2 to 1.1 eV too low; no alloy or metallic compound was checked, and of magnetic compounds only two oxides, whose O vacancies were 0.3 and 0.9 eV too high."}, "notes": ["Only the neutral defect was calculated, though in a crystal with a gap a charged one may cost less.", "The remaining notes are on the crystal's structure and ground state.", "A real form can lie above another if it is made at high pressure or temperature. DFT can also misrank two forms, as r²SCAN puts rutile above anatase, and hcp Co above bcc.", "The gap in r²SCAN is typically 20 to 30% too narrow, by our tests."], "caution": "The crystal's structure or ground state is in some doubt; see the notes after the results.", "structure": {"cell": {"a": 4.984, "c": 6.926}, "sites": [["Si", "4a", 0.1982, 0.1982, 0], ["O", "8b", 0.1081, 0.7616, 0.4309]], "relaxed_in": "r²SCAN", "starting_structure": "a measured one from the Crystallography Open Database"}, "values": {"formation_energy_with_its_atom_put_in_its_element_eV": null, "element_as": null, "change_of_net_moment_muB": null}, "ground_state": {"method": "r²SCAN", "program": "dft", "energy_above_hull_meV_per_atom": 7, "magnetic_order": "none"}, "notes_on_the_results": {"notes": ["Its energy isn't settled. Of the 55 atoms over 5.0 Å away, it moves 42 by more than the 0.5 Å that is allowed. The largest such move is O's 1.31 Å, so the supercell may be too small for it, or the crystal unstable. With the atom put back, the supercell doesn't return to the crystal's state, but stays 0.26 eV above it. In a supercell of 96 atoms that repeats every 12.1 Å, the calculation gave 14.13 eV for the vacancy, against Si (space group Fd-3m). Relaxed again without the vacancy, the supercell stays 0.26 eV above the undistorted crystal, so the vacancy is set against the undistorted one, with only 0.05 eV taken off for that. A lone vacancy's energy in this crystal may be very different, so nothing here counts as a value. A learned potential (PET-OMat) gave DFT its first guess. Six further starting structures for DFT had a new bond or two between the vacancy's anions. One of those gave the lowest form.", "The remaining notes are on the crystal's structure and ground state.", "The crystal lies 7 meV per atom above another structure of this formula, a measured one (COD 9005017) in space group P3_221."]}, "run_times": {"this_property": ["The learned potential PET-OMat, relaxations of a supercell with a vacancy (95 atoms, 1 defect position): 4.4 min on 16 vCPUs (AMD EPYC).", "r²SCAN relaxation in a fixed cell, 12 runs (4 k-points): from 43 s (96 atoms, 10 steps) to 3.6 min (95 atoms, 23 steps) on 16 vCPUs, summing to 17 min.", "r²SCAN single point, 27 runs: from 14 s (95 atoms, 4 k-points) to 1.9 min (95 atoms, 4 k-points, spin-polarised) on 16 vCPUs, summing to 18 min.", "r²SCAN single point, 2 runs (12 atoms): 6 s (32 k-points) and 9 s (128 k-points) on 4 vCPUs (AMD EPYC).", "Together these used 11 vCPU-hours.", "Its runs, timed or not, include those on the perfect crystal, but not any shared ones behind its element's energy."]}}